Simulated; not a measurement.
{"film": "amorphous Y₂O₃", "guest": "Be", "method": "Plane-wave PAW DFT in our DFT code, at Γ, in fixed periodic cells with one added atom of the guest. Many starts were proposed by a learned potential, and r²SCAN found every structure here, with a cutoff of 330 eV, coarse grids and a held total spin. Energies are single points at those structures, with a free spin and the program's search for lower electronic states, in r²SCAN, r²SCAN+rVV10 and PBEsol at 570 eV, and in HSE06 and DD-PBE0 at 510 eV. (The cutoffs are smooth, and the program's warnings quote their upper ends, 10% higher.) Another method may prefer another site, spin or path than r²SCAN's. DD-PBE0 is PBE0 with 1/ε∞ of exact exchange, here 0.26. A full shell with a wide gap was tested for a magnetic state only in r²SCAN. There is no spin–orbit coupling, and no thermal or zero-point term. A cell's highest filled and lowest empty Kohn–Sham levels are given where they lie at the guest, shifted for its images, which can put them outside the gap.", "cells": "The film is modelled by 6 periodic cells, with no surface, which were chosen from 12 for a low energy and a wide gap. First the learned potential PET-MAD-S 1.6 quenched them from the melt at a median rate of about 600 K/ps, with springs to keep hot anions from pairing. r²SCAN, in an earlier build of our DFT code, then aged each by keeping whichever of over 100 local disturbances lowered it, and r²SCAN+rVV10 relaxed it to zero stress. This record uses 2 of them.", "check_against_measurements": "We found no measured energy of solution or charge level to check these against. Ten ions' bonds in silica, two silicate glasses and As₂Se₃ were a mean of 3.7% from those in X-ray absorption, and mostly too long, which missed our mark of 3%. The measured ions have compensating charges nearby, which these lack, and six are in a glass of another composition.", "known_errors": "Cells scatter by a median 0.14 eV, and in 10 trials another seed's first search moved the stablest energy by a mean of 0.15 eV (each about 6% of a typical one), and at worst by 0.65 eV. In cells four times as large, 9 energies at charge +1 moved by a mean of 0.02 eV (about 1%), 16 at +2 by 0.10 eV (2%), and 10 at higher charges by 0.25 eV (5%), and at worst by 0.53 eV. About a tenth of charged sites have a potential that is centred away from the guest, and can be further off. VASP's r²SCAN, at the same structures, differed from 21 energies of solution by a mean of 0.04 eV (1.5%). A search twice as hard found a site over 0.1 eV lower for 16 of 81 charges, and ended that much higher for 3. Real films have rarer and deeper sites, and other defects, than a few small cells do, and their density may differ.", "film_alone": {"atoms_in_a_cell": {"O": 63, "Y": 42}, "density_g_per_cm3": 5.17, "r²SCAN_permittivity_at_Γ_as_a_median_of_three_cells": {"static": 17.87, "optical": 3.85}, "gap_at_Γ_eV": {"r²SCAN": 4.31, "r²SCAN+rVV10": 4.23, "PBEsol": 3.71, "HSE06": 5.28, "DD-PBE0": 6.1}}, "definitions": "An energy of solution is that of moving one atom from its own crystal (hcp Be, relaxed in each semilocal method on a dense mesh), or from the vacuum, to the lowest site found in a cell. Any electrons go to or from the middle of that method's gap. A real contact sets another Fermi level, and each eV higher adds the charge × 1 eV, so a negative energy needn't mean that the metal dissolves. A charge is the whole cell's, and needn't be the guest's oxidation state. Its images are corrected by Kumagai and Oba's scheme. Charges from 0 to +2 were tried. A learned potential relaxed over 100 starts in a cell, in its voids and its bonds, and at each charge r²SCAN relaxed the lowest few and some others. In cell 2 r²SCAN also started from low sites found there for Ni and Zn. The guest replaces no atom, so a slow reaction with the film could end lower. A charge has values only if r²SCAN leaves no loose electron, hole or spin in the film in at least half of the cells, though the film's own bonds may take up or give a pair of electrons. A level under 0 or over the gap lies in a band. Two of the film's atoms count as bonded up to 0.33 Å over their covalent radii's sum, unless both are Si, Ge, B or P and they share two or more N, O or C neighbours. A bond is listed as broken or made only if their distance also changes by over 0.5 Å, and a metal's contacts with metals, Si or Ge aren't listed.", "methods_agree_on": {"the_stablest_charge": true, "the_sign_from_its_crystal": true, "the_sign_from_the_free_atom": true}, "charges_with_no_value": {"+1": "In r²SCAN an electron lies in the film, away from the guest, in most or all of the cells."}, "doubts": ["Some of these results are doubtful; see the notes after them."], "notes_on_the_results": {"doubts": ["At charge 0 in cell 1, in r²SCAN, r²SCAN+rVV10, PBEsol, HSE06 and DD-PBE0, an electron lies in the film, away from the guest.", "At charge 0 in cell 1, the film ends 1.95 eV lower in r²SCAN once the guest is taken out again, and that gain isn't counted.", "At charge 0 in cell 2, the film ends 0.11 eV lower in r²SCAN once the guest is taken out again, and that gain isn't counted.", "At charge +2 in cell 2, the film ends 0.11 eV lower in r²SCAN once the guest is taken out again, and that gain isn't counted."]}, "run_times": ["the guest's starting places, by geometry alone, 2 runs: 6 to 9 s each on 4 vCPUs (AMD EPYC 9755).", "relaxations with a learned potential, and not DFT, 12 runs (106 atoms): 6 to 14 s each on one shared H100.", "relaxations at each charge, in r²SCAN at the searches' cutoff, in our DFT code, 2 runs (106 atoms): 47 to 57 s each on one H100.", "relaxations at each charge, in r²SCAN at the searches' cutoff, in our DFT code, 3 runs (106 atoms): 220 to 329 s each on 4 vCPUs (AMD EPYC 9755).", "single points in r²SCAN, then r²SCAN+rVV10, then PBEsol, with the search for lower states, in our DFT code, 6 runs (105 to 106 atoms): 119 to 965 s each on 8 vCPUs (AMD EPYC, AMD EPYC 9755).", "single points in HSE06, then DD-PBE0, with the search for lower states, in our DFT code, 2 runs (105 atoms): 14 to 20 s each on one H200.", "relaxations of the film with the guest taken out, in r²SCAN at the searches' cutoff, in our DFT code, 2 runs (105 atoms): 347 to 425 s each on 4 vCPUs (AMD EPYC 9755).", "single points in r²SCAN, with the search for lower states, in our DFT code, 2 runs (105 atoms): 194 to 233 s each on 8 vCPUs (AMD EPYC 9755).", "single points in HSE06, then DD-PBE0, with the search for lower states, in our DFT code, 4 runs (106 atoms): 17 to 67 s each on one H100.", "the free atom in r²SCAN, in our DFT code (1 atoms): 161 s on 8 vCPUs (AMD EPYC).", "the free atom in r²SCAN+rVV10, in our DFT code (1 atoms): 165 s on 8 vCPUs (AMD EPYC).", "the free atom in PBEsol, in our DFT code (1 atoms): 28 s on 8 vCPUs (AMD EPYC).", "the free atom in HSE06, in our DFT code (1 atoms): 61 s on 8 vCPUs (AMD EPYC).", "the free atom in DD-PBE0, in our DFT code (1 atoms): 61 s on 8 vCPUs (AMD EPYC 9755).", "the guest's own crystal, relaxed in r²SCAN, in our DFT code (2 atoms): 19 s on 8 vCPUs (AMD EPYC).", "the guest's own crystal, relaxed in r²SCAN+rVV10, in our DFT code (2 atoms): 23 s on 8 vCPUs (AMD EPYC).", "the guest's own crystal, relaxed in PBEsol, in our DFT code (2 atoms): 16 s on 8 vCPUs (AMD EPYC)."]}